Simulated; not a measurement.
{"formula": "TiSi", "space_group": "Pnma", "property": "dilute substitutional solute", "of": {"solute": "Ge"}, "method": {"name": "r²SCAN supercell, relaxed in a fixed cell and corrected for its strain", "program": "dft", "known_error": "In pure non-magnetic metals, plain r²SCAN missed 22 measured heats of solution by 0.13 eV on average and up to 0.5, 32 changes of volume by 0.6 Å³ and up to 3.8, with transition metals' the worst, and 18 bindings with a vacancy by 0.07 eV and up to 0.2, and all three heats at saturation were 0.3 to 0.7 eV too high; no compound was checked."}, "notes": ["One atom of Ge took the place of one of Si or Ti in a supercell of 64 atoms that repeats every 10.0 Å, and the atoms were relaxed in the fixed cell. Each of two unlike sites was calculated.", "No site between the atoms was calculated. Each relaxation kept its starting symmetry, so a lower form with less would have been missed. Zero-point motion and the entropy of vibrations are left out."], "values": {"replaces": "Si", "heat_of_solution_from_its_element_eV": -0.19, "chemical_potential_of_the_replaced_atom_for_that_heat_from_its_element_eV": -0.59, "heat_of_solution_at_saturation_eV": 0.13, "change_of_volume_Å3_per_solute_atom": 2.3}, "structure": {"cell": {"a": 6.508, "b": 3.631, "c": 4.99}, "sites": [["Ti", "4c", 0.1759, 0.25, 0.1284], ["Si", "4c", 0.044, 0.25, 0.6448]], "relaxed_in": "r²SCAN", "starting_structure": "a calculated one from the Materials Project"}, "ground_state": {"method": "r²SCAN", "program": "dft", "energy_above_hull_meV_per_atom": 0, "magnetic_order": "none"}, "notes_on_the_results": {"notes": ["Its heat of solution on Si is −0.19 eV, counted from Ge (space group Fd-3m), so dissolving it gives off heat. That is for the growth of the host that favours the solute most, with a chemical potential, counted from the element at 0 K, of −0.59 eV for Si, in equilibrium with solid Ti₅Si₄ from the Materials Project. It would be 2.99 eV on Ti, in the growth that favours each. At saturation the heat on Si is 0.13 eV, with chemical potentials, counted from the elements at 0 K, of 0.00 eV for Ge and −0.27 eV for Si, in equilibrium with elemental Ge and solid Ti₅Ge₄ from the Materials Project. The higher that is, the less dissolves.", "Relaxing moves the nearest atoms: 2 Si by 0.02 Å outwards on average; 7 Ti by 0.03 Å outwards on average. By the cell's stress and the host's bulk modulus, each atom of Ge would swell the crystal by 2.3 Å³, or 16% of a mean atom's volume. No moment was put on the solute."]}, "run_times": {"this_property": ["Choice of a supercell: 2 s on 16 vCPUs (Intel Xeon).", "r²SCAN single point, 3 runs (8 atoms, 1,152 k-points): 18 to 19 s each on 4 vCPUs (AMD EPYC), summing to 55 s.", "r²SCAN single point, 4 runs (64 atoms): from 71 s (3×3×3 k-mesh, spin-polarised) to 2.5 min (144 k-points) on 16 vCPUs, summing to 8.0 min.", "r²SCAN relaxation in a fixed cell, 4 runs (64 atoms, 3×3×3 k-mesh): from 41 s (3 steps) to 64 s (6 steps) on 16 vCPUs (AMD EPYC), summing to 3.2 min.", "Together these used 3.1 vCPU-hours.", "Its runs, timed or not, include those on the perfect crystal, but not any shared ones behind its elements' energies and its competing phases."]}}